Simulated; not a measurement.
{"material": "amorphous In₈₈W₁₂ oxide", "nominal_atomic_percent": {"In": 32.84, "O": 62.69, "W": 4.48}, "how_its_cells_were_made": "The learned potential PET-MAD-S 1.6 cooled 6 melts of about 100 atoms (starting temperature 3200 to 3800 K) at 69 to 84 K/ps, with its pressure corrected to DFT's, to 45% of their starting temperature, and then to 300 K in a few ps. VASP, in r²SCAN+rVV10 without spin, then relaxed each glass's atoms and volume at 0 K. Springs kept the hot anions from pairing. So fast a quench leaves more disorder than a real glass has, and the composition may really crystallise or unmix.", "cell": "Number 5 of 5. One cell's values scatter about the glass's.", "atoms_in_the_cell": {"In": 34, "O": 63, "W": 4}, "structure": {"method": "A learned potential's quench, last relaxed in r²SCAN+rVV10 by our DFT code.", "cubic_cell_side_angstrom": 11.037, "positions_angstrom": {"In": [[9.42, 4.93, 1.25], [0.69, 5.73, 8.01], [1.65, 3.85, 1.36], [7.94, 8.55, 5.62], [6.87, 0.81, 0.51], [3.97, 1.39, 1.6], [4.3, 9.18, 0.82], [4.23, 6.14, 10.22], [1.4, 6.93, 0.4], [0.26, 9.53, 5.89], [1.54, 1.72, 7.24], [6.03, 0.47, 5.53], [1.37, 6.27, 4.01], [9.81, 2.88, 9.7], [2.39, 8.77, 8.09], [5.76, 8.1, 7.98], [8.16, 5.64, 8.62], [8.0, 11.02, 8.56], [3.47, 5.55, 6.77], [6.64, 9.35, 2.85], [7.09, 2.71, 3.19], [6.57, 5.19, 5.81], [9.58, 0.09, 1.14], [9.64, 6.08, 5.19], [7.56, 8.23, 10.86], [6.25, 3.84, 0.01], [9.5, 7.85, 2.59], [4.14, 3.64, 4.35], [2.76, 3.37, 9.49], [5.59, 2.88, 7.98], [6.5, 6.12, 2.36], [1.32, 9.73, 2.59], [1.5, 0.44, 10.46], [4.76, 0.24, 9.16]], "O": [[8.03, 1.74, 5.43], [2.32, 5.06, 10.66], [5.73, 2.44, 1.47], [5.97, 4.71, 3.91], [4.77, 4.25, 9.39], [9.74, 9.56, 10.53], [6.3, 6.89, 9.59], [2.94, 2.89, 2.83], [6.0, 8.04, 1.32], [8.5, 6.76, 1.01], [5.45, 1.93, 4.22], [7.36, 3.96, 7.4], [3.27, 8.92, 2.64], [3.53, 10.93, 10.92], [7.24, 10.19, 4.57], [0.39, 2.78, 3.01], [3.47, 1.71, 8.33], [2.52, 2.26, 0.24], [8.8, 1.9, 8.01], [9.87, 8.43, 4.83], [0.13, 6.96, 9.77], [8.67, 4.24, 5.2], [3.13, 5.46, 4.73], [1.77, 5.78, 2.09], [0.66, 1.88, 9.18], [1.6, 8.52, 4.39], [3.19, 7.82, 10.86], [1.08, 9.55, 9.61], [1.98, 4.04, 7.66], [5.36, 6.49, 6.84], [0.28, 8.26, 1.63], [2.27, 2.19, 5.27], [0.4, 8.07, 7.51], [8.16, 1.23, 2.16], [7.67, 7.38, 3.7], [8.8, 7.63, 9.08], [2.59, 0.45, 2.9], [9.94, 4.49, 8.09], [0.4, 0.15, 4.24], [8.42, 9.47, 1.7], [2.75, 6.63, 8.4], [5.2, 5.38, 0.91], [0.51, 5.87, 5.87], [9.75, 9.93, 7.84], [3.29, 8.08, 6.18], [6.12, 0.87, 7.52], [4.2, 10.42, 5.04], [1.62, 10.63, 6.96], [7.09, 9.47, 7.25], [4.77, 3.87, 6.35], [10.27, 5.93, 3.19], [6.75, 10.14, 10.11], [8.81, 1.07, 10.46], [8.11, 6.61, 6.53], [10.7, 2.4, 6.14], [7.67, 4.28, 1.99], [8.17, 4.29, 10.27], [5.46, 10.75, 1.75], [5.97, 1.87, 9.93], [4.29, 9.38, 8.56], [0.55, 0.18, 1.28], [5.17, 7.97, 4.16], [10.8, 3.78, 0.34]], "W": [[1.44, 1.6, 3.8], [8.99, 2.84, 6.42], [10.39, 8.68, 9.12], [3.67, 8.8, 4.57]]}}, "density": {"method": "The volume that VASP's r²SCAN+rVV10 gave after the learned potential's quench.", "known_error": "It was 4% from the measured density (root mean square) in 45 oxide glasses and dense films.", "g_per_cm3": 6.98}, "thermal_conductivity": {"method": "Calculated by the harmonic theory of Allen and Feldman, in r²SCAN+rVV10 without spin, by our plane-wave PAW DFT code. That relaxed the cell's atoms again at its volume, to 0.003 eV/Å, and found its force constants by perturbation theory, at 500 eV and Γ. They were interpolated to 4×4×4 wavevectors, with the long-ranged forces of the Born charges. A mode's diffusivity sums its couplings to the others by the heat flux, and we gave that sum's delta function a Gaussian's standard deviation of 0.94 meV, which is four spacings of the lower half of the modes. The modes have Bose–Einstein statistics, and the structure is frozen at every temperature. Anharmonicity, the long free paths of sound waves, any electrons' heat and a film's interfaces are left out.", "known_error": "It usually reads low, and it failed its check on films. For about 55 bulk oxide glasses at room temperature, it gave a median 0.8 of the measured value, and 0.65 to 1.1 for eight in ten. About a quarter of those were measured as diffusivities, which we multiplied by our own heat capacities. For 19 oxide and nitride films the median was 0.8 too, but that range was 0.5 to 1.6, and it predicted the changes between one laboratory's films no better than assuming none. In–Zn and In–Ga–Zn oxides read 0.45 to 0.75, and no oxide of Hf or Zr could be checked. Other temperatures are nearly unchecked, and the cold values can be much lower still, as Si₃N₄'s was at 100 K.", "at_300_k_w_per_m_k": 0.716, "along_x_y_and_z_at_300_k_w_per_m_k": [0.7, 0.743, 0.705], "by_temperature_w_per_m_k": {"100 K": 0.411, "150 K": 0.534, "200 K": 0.619, "250 K": 0.676, "300 K": 0.716, "400 K": 0.764, "500 K": 0.79, "600 K": 0.805}}, "dielectric_response": {"method": "Perturbation theory in r²SCAN+rVV10 by our DFT code, on a shifted 2×2×2 mesh, with the ions' part from the harmonic modes at Γ. One soft mode can dominate that part in a cell.", "known_error": "These weren't themselves checked against measurements. In 356 oxide cells both constants were a median 2% above those of a method in VASP, whose static constant erred by about 25% against measured oxides. That one was 1.6 to 1.8 times too high for five of nine films with much La or Zr, and only 0.4 to 0.6 of the four highest measured constants, those of Nb₂O₅, SrTa₂O₆, LaLuO₃ and a bismuth borate.", "electronic_dielectric_constant": 4.46, "static_dielectric_constant": 17.5, "mean_born_charges_e": {"In": 3.33, "O": -2.15, "W": 5.52}}, "notes_on_the_results": {"remarks": ["One melt gave no relaxation. The relaxation stalled."]}, "run_times": ["r²SCAN+rVV10 relaxation, perturbation theory with a field and Allen–Feldman sums in our DFT code (101 atoms): 644 s on 16 vCPUs (AMD EPYC)."]}